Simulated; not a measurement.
{"formula": "Hf6MnSi2", "space_group": "P-62m", "property": "magnetic ordering temperature, exchange couplings and magnons", "method": {"name": "r²SCAN linear response, with a classical Monte Carlo", "program": "The DFT code and UppASD 6.0.2"}, "notes": ["The spins are turned slightly, with all the electrons free to relax, and the energy is mapped on E = −Σ J e·e over pairs of unit vectors, so a positive J favours parallel spins.", "The Curie–Weiss temperature is much rougher than an ordering temperature, and can have the wrong sign where couplings compete.", "A coupling's neighbours are the number of such pairs that an atom of its first site has, on average.", "The values leave out spin–orbit coupling.", "The remaining notes are on the crystal's structure and ground state.", "r²SCAN can give a metal moments that are too large, or that the real one lacks, and can choose the wrong order."], "structure": {"cell": {"a": 7.342, "c": 3.649}, "sites": [["Hf", "3f", 0.408, 0, 0], ["Hf", "3g", 0.7477, 0, 0.5], ["Mn", "1a", 0, 0, 0], ["Si", "2d", "1/3", "2/3", 0.5]], "relaxed_in": "r²SCAN", "starting_structure": "a calculated one from the Alexandria database"}, "values": {"curie_temperature_K": 310, "mean_field_temperature_K": 467, "curie_weiss_temperature_K": 467, "model_keeps_the_order": true, "magnon_bandwidth_meV": 183, "spin_wave_stiffness_meV_Å2": 489, "exchange_stiffness_pJ_per_m": 2.9, "mean_spins_with_what_they_induce_μB": {"Mn": 2.49}, "chief_couplings": [{"pair": "Mn–Mn", "distance_Å": 3.65, "neighbours": 2, "J_meV": 39.0}, {"pair": "Mn–Mn", "distance_Å": 7.3, "neighbours": 2, "J_meV": 4.2}, {"pair": "Mn–Mn", "distance_Å": 7.34, "neighbours": 6, "J_meV": -1.1}, {"pair": "Mn–Mn", "distance_Å": 8.2, "neighbours": 12, "J_meV": 2.3}, {"pair": "Mn–Mn", "distance_Å": 10.35, "neighbours": 12, "J_meV": 0.8}]}, "ground_state": {"method": "r²SCAN", "program": "dft", "energy_above_hull_meV_per_atom": 111, "magnetic_order": "ferromagnetic"}, "notes_on_the_results": {"notes": ["In this calculation it is a metal.", "All of one atom's couplings add up to: Mn +121 meV. The model fades them out between 12 and 24 Å, and each sum is of the faded ones, though the chief couplings are given whole.", "In the model this order is stable against every small turn, so no spiral, canting or other order lies lower.", "The magnons are from linear spin-wave theory without anisotropy. Their stiffness is the geometric mean of three principal values that run from 320 to 1200 meV Å². The higher magnons would be broadened by the electrons' spin flips.", "The response is on a k-mesh of 686 points, with a smearing of 0.1 eV.", "A metal's distant couplings converge slowly. In our test on 142 metals of up to 16 atoms, by the force theorem, a k-mesh 1.5 times as fine, with the couplings faded out by 36 Å, changed the mean-field temperature by a median 1%. It changed those stiffnesses and magnon speeds that we would give as values by a median 3%, and one in ten by over 14%, and it reversed the order's stability against small turns in 9 of the metals."]}, "run_times": {"this_property": ["r²SCAN single point (9 atoms, 128 k-points, spin-polarised, light settings): 14 s on 4 vCPUs (Intel Xeon).", "r²SCAN single point with exchange couplings (9 atoms, 686 k-points, spin-polarised): 12 min on 16 vCPUs (Intel Xeon).", "UppASD, classical Heisenberg Monte Carlo temperature scan with the model's ground state and spin waves (1 spin and 168 couplings per cell, supercells of some thousands of spins): 3.6 min on 2 vCPUs (AMD EPYC).", "Together these used 3.3 vCPU-hours."]}}